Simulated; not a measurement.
{"formula": "TlAuI2Cl2", "space_group": "C2/c", "property": "electric field gradients and quadrupole couplings", "method": {"name": "r²SCAN+rVV10", "program": "dft", "known_error": "These runs use's own PAW data, which differ from the ground state's."}, "notes": ["The gradients are for atoms at rest. Vzz is the tensor's principal value of largest size. A coupling is the size of eQVzz/h, for the isotope's tabulated quadrupole moment Q (Stone, IAEA, INDC(NDS)-0833, 2021).", "Spin–orbit coupling is left out, which can move the gradients at and beside Tl, Au and I. In our tests it moved some heavy elements' by next to nothing, and Bi's in Bi₂Se₃ by over half.", "We haven't compared a gradient at Tl with measurement, so the known error doesn't cover it."], "caution": "Some of these results are doubtful; see the notes after them.", "values": {"sites": {"Tl": {"Vzz_1e21_V_per_m2": -5.18, "asymmetry": 0.79}, "Au": {"Vzz_1e21_V_per_m2": -7.98, "asymmetry": 0.81, "Vzz_axis": "towards a neighbouring Cl", "isotope": "197Au", "quadrupole_coupling_size_MHz": 106, "highest_NQR_line_MHz": 58.3}, "I": {"Vzz_1e21_V_per_m2": 80.3, "asymmetry": 0.17, "isotope": "127I", "quadrupole_coupling_size_MHz": 1336, "highest_NQR_line_MHz": 399}, "Cl": {"Vzz_1e21_V_per_m2": 26.6, "asymmetry": 0.16, "isotope": "35Cl", "quadrupole_coupling_size_MHz": 52.5, "highest_NQR_line_MHz": 26.4}}}, "structure": {"cell": {"a": 12.378, "b": 6.567, "c": 9.858, "beta": 104.68}, "sites": [["Tl", "4e", 0, 0.152, 0.25], ["Au", "4c", 0.25, 0.25, 0], ["I", "8f", 0.2409, 0.0717, 0.6609], ["Cl", "8f", 0.0569, 0.2662, 0.9413]], "relaxed_in": "r²SCAN+rVV10", "starting_structure": "a calculated one, made by putting other elements into a structure from the Materials Project or the Crystallography Open Database and relaxing it with the learned potential PET-OMat"}, "ground_state": {"method": "r²SCAN+rVV10", "program": "dft", "energy_above_hull_meV_per_atom": 21, "magnetic_order": "none"}, "notes_on_the_results": {"notes": ["By Löwdin's projections in the DFT code, Au's d orbitals hold 9.39 electrons, and dxy + dx²−y² − (dxz + dyz)/2 − dz² is +0.31, with z along the axis of Vzz. These counts move charge from anions to cations, so they compare only between sites with like neighbours, and to about 0.03 electron. A positive imbalance makes Vzz more positive, but uneven p orbitals, which aren't counted, often outweigh it.", "The gradient at Au is less sure than the known error says. Those of linear gold(I) were 11 to 38% too small, and those of square-planar gold(III) up to 1.9 mm/s off, most of all where the measured one is near zero.", "Where the asymmetry is near 1, Vzz's sign and axis say little.", "The remaining notes are on the crystal's structure and ground state.", "In our tests on compounds of Rh, Ir, Pd, Pt or Au with oxygen or a halogen, so narrow a gap in r²SCAN+rVV10 was typically 45 to 65% narrower than HSE06's, which may itself be too wide."]}, "run_times": {"this_property": ["r²SCAN+rVV10 single point with electric field gradients (12 atoms, 108 k-points): 41 s on 4 vCPUs (Intel Xeon).", "r²SCAN+rVV10 single point (12 atoms, 108 k-points): 11 s on 16 vCPUs (Intel Xeon).", "Together these used 5.7 vCPU-minutes."]}}